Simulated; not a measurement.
{"formula": "In2SbAs", "space_group": "I-42d", "property": "spin–orbit splittings at the band edges", "method": {"name": "r²SCAN with spin–orbit coupling", "program": "dft", "known_error": "In our tests on 11 semiconductors with no atom heavier than tellurium, r²SCAN's split-off energies were typically 5% under the measured ones (in Carrier and Wei, arXiv:cond-mat/0403409), while its gaps are usually too narrow, and its spin splittings have had only one test against measurement (Sakano et al., arXiv:1205.3005)."}, "notes": ["The bands, and so the gap, were made self-consistent with spin–orbit coupling, with no atom moved."], "caution": "The crystal's structure or ground state is in some doubt; see the notes after the results.", "values": {"r²SCAN_gap_without_the_coupling_eV": 0.08, "r²SCAN_gap_with_the_coupling_eV": 0.0}, "measured": ["Measured on InAs0.50Sb0.50 (alloy, zinc blende, F-43m): band gap 0.11 eV (film, 5 K, magneto-infrared transmission)."], "structure": {"cell": {"a": 6.307, "c": 12.569}, "sites": [["In", "8d", 0.2728, 0.25, 0.125], ["Sb", "4a", 0, 0, 0], ["As", "4b", 0, 0, 0.5]], "relaxed_in": "r²SCAN+rVV10", "starting_structure": "a calculated one from the Alexandria database"}, "ground_state": {"method": "r²SCAN+rVV10", "program": "dft", "energy_above_hull_meV_per_atom": 9, "magnetic_order": "none"}, "notes_on_the_results": {"notes": ["With the coupling any gap is under 0.05 eV in this functional, so there are no band edges to tell of.", "HSE06 with the coupling keeps a gap, of 0.14 eV.", "The remaining notes are on the crystal's structure and ground state.", "In r²SCAN+rVV10, a gap as narrow as this crystal's is often half the real one, or less."]}, "run_times": {"this_property": ["r²SCAN single point, 2 runs (8 atoms): 7 s (36 k-points) and 17 s (392 k-points) on 4 vCPUs (AMD EPYC).", "r²SCAN single point with band energies (8 atoms, 200 k-points, bands at 100 k-points): 13 s on 16 vCPUs (AMD EPYC).", "r²SCAN single point with band energies, 2 runs (8 atoms, 200 k-points): 13 s (bands at 4 k-points) and 13 s (bands at 3 k-points) on 4 vCPUs (AMD EPYC).", "r²SCAN+SOC single point with band energies (8 atoms, 147 k-points, with a search for the band edges over many further k-points): 57 s on 16 vCPUs (AMD EPYC).", "Together these used 22 vCPU-minutes."]}}